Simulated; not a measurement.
{"formula": "Zn4Te3Se", "space_group": "P-43m", "property": "Pockels effect", "method": {"name": "r²SCAN perturbation theory for χ⁽²⁾, the Raman tensors and the Born charges, and r²SCAN+rVV10 finite displacements for the vibrations at Γ, in a clamped cell at 0 K and at low optical frequency", "program": "The DFT code, with our own scripts for combining those by Veithen, Gonze and Ghosez's formula", "known_error": "In our tests on ten bulk crystals with gaps over 1.5 eV in r²SCAN, a main entry was typically 16% from the measured one and 0.6 to 1.3 times it, but three or four times off against films of AlN and GaN, and other entries were rougher."}, "notes": ["r is in Voigt's notation, with x, y and z along a, b and c. Symmetry gives the entries that aren't listed, and all change sign in the inverted crystal.", "Each largest value is over all polarisations of the light and directions of the field. The field's sense, which isn't given, is the one that makes r positive, and its parts' signs follow that.", "A field E changes the refractive index n by −n³rE/2.", "A direction in square brackets is a lattice vector's.", "The values leave out spin–orbit coupling.", "The remaining notes are on the crystal's structure and ground state.", "The gap in r²SCAN+rVV10 is typically 20 to 30% too narrow, by our tests.", "With spin–orbit coupling a gap in r²SCAN+rVV10 is usually too narrow, so it needn't be nearer the real one than the gap without."], "values": {"largest_r_pm_per_V": 3.69, "largest_n3r_pm_per_V": 76.1, "largest_n3r_over_the_permittivity_along_the_field_pm_per_V": 7.46, "of_the_largest_r": {"light_polarised": "along [111]", "field": "along [111]", "electrons_part_pm_per_V": 3.56, "ions_part_pm_per_V": 0.12, "clamped_permittivity_along_the_field": 10.2, "vibrations_that_give_most": [{"frequency_cm-1": 191, "part_pm_per_V": 0.1, "kinetic_energy": "54% on Se and 43% on Zn"}, {"frequency_cm-1": 184, "part_pm_per_V": 0.04, "kinetic_energy": "62% on Zn and 38% on Te"}, {"frequency_cm-1": 157, "part_pm_per_V": -0.02, "kinetic_energy": "76% on Te and 18% on Se"}]}, "r_pm_per_V": {"r41": 3.19}, "electrons_parts_pm_per_V": {"r41": 3.09}, "ions_parts_pm_per_V": {"r41": 0.11}, "refractive_index": 2.744}, "structure": {"cell": {"a": 5.974}, "sites": [["Zn", "4e", 0.2406, 0.2406, 0.2406], ["Te", "3c", 0, 0.5, 0.5], ["Se", "1a", 0, 0, 0]], "relaxed_in": "r²SCAN+rVV10", "starting_structure": "an ordered model of a disordered alloy, made by putting other elements into a structure from the Materials Project or the Crystallography Open Database and relaxing it with the learned potential PET-OMat"}, "ground_state": {"method": "r²SCAN+rVV10", "program": "dft", "energy_above_hull_meV_per_atom": 18, "magnetic_order": "none"}, "notes_on_the_results": {"notes": ["The electrons' response keeps r²SCAN's own gap, which is about 1.6 eV on its k-mesh, though a mesh can miss the band edges. The cell is clamped, as above its acoustic resonances, so the part that a piezoelectric strain adds is left out.", "The product n³r is largest for about the same light and field as r.", "The ratio of n³r to the clamped permittivity along the field is largest for about the same light and field as r."]}, "run_times": {"this_property": ["r²SCAN DFPT Raman tensors and χ⁽²⁾ with their ground state (8 atoms, 4×4×4 k-mesh, 7×7×7 k-mesh for the density and further k-points of its own for the field's response): 5.7 min on 16 vCPUs (AMD EPYC).", "r²SCAN+rVV10 finite-difference Γ-point phonons with their ground state (8 atoms, 5×5×5 k-mesh): 26 s on 16 vCPUs (AMD EPYC).", "r²SCAN DFPT permittivity and Born charges with their ground state (8 atoms, 5×5×5 k-mesh, 5×5×5 k-mesh for the density and further k-points of its own for the field's response): 55 s on 4 vCPUs (AMD EPYC).", "Together these used 1.7 vCPU-hours."]}}